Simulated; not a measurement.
{"material": "amorphous SiO₂/largely crystalline HfO₂ with an oxide layer of In, at 10.9×10¹⁴ cations/cm²", "family": "thinner and thicker dipole layers between amorphous silica and largely crystalline hafnia", "design": {"dopant": "In", "codopant": null, "share": 50, "cations": 12}, "added_cations_1e14_per_cm2": {"In": 10.88}, "method": "Learned potentials made this structure. NEP89 quenched the two films, and PET-MAD relaxed them, and then, with every mass set to 25 u, melted the middle of the stack at 5000 K, held it at 3200 K for 4.5 ps, cooled it to 1400 K in 9 ps and then to 100 K, and relaxed it. r²SCAN at 500 eV (PAW, Γ point, dipole correction) then relaxed it for up to 12 steps, towards 0.12 eV/Å. Atoms tagged 0 stayed where the potentials put them, and those tagged 2 moved as one body. The undoped stacks' and crystalline oxides' values were calculated beforehand in the DFT code, with the same PAW files. A threshold shift is the vacuum step of a blank, which is the same stack with a layer of HfO₂, less this stack's. The blank's layer has as many cations as this one. What HSE06 adds to the blank is taken from a blank with eight. No cell was tested for whether bonds still join the silica to the hafnia.", "check_against_measurements": "At this dose the method failed its check. With La, Al and Y, mean shifts from the blank were 0.37 V off, where predicting no shift gives 0.29, though the three came out in the measured order. From the stack with no layer, which wasn't the check's zero, they were 0.20 V off. The measured values were interpolated or scaled from other doses, and the other elements and quantities are unchecked at this one. No measured shift was compared for In.", "limits": "There is no silicon channel, gate metal or fixed charge, and the layer was put at the interface by hand. The potentials have no explicit long-range electrostatics. PET-MAD's energies favour large dipoles more than r²SCAN's do, so it probably exaggerates differences between layers. The slab's free faces can set its gap. The melt's height is fixed by an assumed volume for each oxide, which the added thickness mostly repeats.", "note": "This is one small glass. Its step scatters from glass to glass by 0.6 to 1.2 V, depending on the layer, so only the mean of many is a prediction. A state's shares are as the DFT code divides it among the atoms, and another division would give other shares.", "zero_of_the_shifts": "The blank only adds HfO₂ to HfO₂, which should shift nothing, yet its vacuum step lies 0.41 ± 0.05 V from that of the stack with no layer, for an unknown cause. So the zero of these shifts is unsure by about that much, and those from the blank were mostly more negative than the measured ones. This layer's mean shift is negative from the blank and positive from the stack with no layer, so the calculation doesn't show which way it moves a threshold.", "threshold_shift_of_all_cells_V": {"mean": -0.212, "standard_error": 0.07, "cells": 126, "mean_from_the_stack_with_no_layer": 0.197}, "r2SCAN": {"vacuum_step_hafnia_less_silica_eV": -1.898, "slab_gap_eV": 2.632, "highest_filled_state_shares": {"O": 0.96, "Si": 0.02, "Hf": 0.0, "In": 0.02}, "lowest_empty_state_shares": {"O": 0.56, "Si": 0.02, "Hf": 0.03, "In": 0.39}, "threshold_shift_V": -0.231, "largest_force_left_eV_per_angstrom": 0.067, "dopants": {"In": {"effective_coordination_number": 4.98, "oxygen_bond_angstrom": 2.141, "share_of_its_oxygens_on_Si": 0.37, "share_of_its_oxygens_on_Hf": 0.54}}, "Si_O_Si_bridges": 40, "oxygens_on_one_Si": 16, "O_O_bonds": 0}, "structure_from_the_learned_potentials": {"cell_angstrom": [10.5, 10.5, 30.0], "elements": "O Si O O O O O O O O O O O Si Si Si O O Si Si O O O O Si Si O Si Si O Si O Si O O O O Si O Si Si O O O Si O O O O O Si O O O O O O O Si O Si O Si O O Si Si Si Si O O O O Hf O O O Hf O O O Hf O O Hf O O Hf Hf O O Hf O O O O Hf O O O O Hf Hf O Hf O Hf Hf O Hf O O O Hf O O Hf O O Hf O O O Hf Hf O Hf O O O O Hf Hf O O Hf O O O O O Hf O O O In O O In O O In O O In In O In O In In O O O In O In In O O In O O O", "tags": "100110001110111100110010000011100110110001111101011010011110000111001100121121222111221122211111122121222221211212221121221121112212211221112221111111111111111111111111111111", "positions_angstrom": [[5.455, 0.158, 12.696], [8.002, 7.991, 6.004], [7.133, 3.147, 7.375], [7.81, 6.635, 9.424], [2.281, 8.893, 9.833], [8.863, 3.274, 5.467], [6.727, 7.056, 5.617], [1.797, 2.548, 8.454], [0.341, 4.541, 12.367], [2.237, 0.493, 15.037], [4.135, 4.202, 10.324], [3.029, 1.208, 6.54], [4.977, 7.475, 15.999], [5.463, 9.136, 12.133], [10.045, 3.118, 11.918], [2.272, 4.977, 16.597], [7.755, 9.486, 5.342], [6.931, 1.698, 5.118], [4.482, 4.072, 11.944], [5.956, 7.016, 17.175], [6.109, 5.636, 7.75], [7.339, 0.576, 7.478], [0.099, 2.883, 10.428], [2.779, 5.827, 8.355], [5.842, 5.8, 6.163], [6.678, 1.872, 8.245], [9.803, 2.257, 7.923], [6.895, 0.259, 5.92], [3.748, 9.652, 9.644], [3.737, 4.749, 15.837], [1.969, 5.011, 12.281], [10.271, 7.116, 8.135], [10.006, 3.238, 6.604], [9.136, 9.724, 12.486], [5.748, 3.025, 11.979], [5.298, 10.439, 5.922], [4.859, 5.368, 12.827], [7.02, 3.177, 10.951], [10.113, 4.796, 7.05], [2.876, 5.554, 6.756], [8.895, 7.682, 8.793], [7.077, 2.0, 9.813], [6.794, 4.54, 10.143], [4.883, 9.093, 10.606], [8.542, 8.461, 11.641], [8.755, 3.323, 15.103], [8.03, 8.326, 7.588], [2.347, 5.852, 10.928], [1.516, 6.285, 6.171], [6.933, 8.48, 11.922], [1.688, 10.303, 10.478], [4.183, 9.732, 8.087], [8.419, 3.215, 11.82], [0.881, 2.665, 5.955], [4.234, 6.1, 6.032], [9.067, 8.668, 10.079], [6.553, 5.544, 16.723], [4.468, 8.434, 13.293], [3.534, 5.631, 9.799], [3.01, 3.944, 6.562], [10.464, 6.344, 6.711], [6.355, 4.455, 5.348], [4.367, 0.51, 7.125], [2.934, 3.704, 12.493], [0.508, 0.479, 9.581], [6.404, 5.864, 9.314], [2.219, 2.569, 6.874], [7.271, 3.165, 5.762], [0.407, 2.021, 9.102], [4.954, 6.491, 9.809], [9.401, 7.14, 5.705], [5.075, 1.674, 8.028], [9.325, 7.236, 19.259], [9.17, 10.091, 24.454], [3.906, 9.928, 20.89], [3.97, 9.83, 17.481], [5.669, 8.628, 23.061], [9.242, 5.803, 20.624], [2.17, 0.851, 22.874], [2.17, 3.376, 23.062], [7.42, 0.885, 24.83], [7.589, 8.533, 19.476], [0.437, 8.469, 14.36], [9.523, 6.295, 15.516], [7.419, 7.509, 23.351], [3.918, 6.136, 24.822], [5.549, 1.053, 15.461], [2.145, 5.978, 20.753], [2.17, 10.093, 24.456], [3.921, 8.944, 24.882], [9.168, 0.845, 22.871], [5.709, 0.457, 20.86], [7.481, 9.97, 21.061], [9.542, 0.646, 15.152], [5.963, 1.604, 19.237], [7.246, 7.221, 20.994], [7.428, 3.136, 19.369], [3.92, 0.885, 24.826], [2.17, 8.626, 23.063], [0.531, 1.792, 17.126], [5.67, 6.102, 22.869], [3.813, 8.648, 19.321], [3.92, 2.26, 23.355], [9.17, 3.371, 23.066], [5.67, 4.845, 24.451], [7.417, 3.695, 24.881], [3.918, 7.512, 23.352], [0.142, 10.263, 13.555], [7.419, 8.943, 24.877], [5.59, 0.551, 17.515], [3.957, 1.925, 21.21], [0.421, 3.692, 24.881], [5.576, 4.235, 19.069], [5.671, 10.094, 24.454], [9.171, 8.622, 23.063], [0.417, 6.133, 24.831], [9.208, 0.705, 20.822], [2.127, 7.344, 19.276], [9.173, 6.095, 22.87], [2.111, 0.675, 20.825], [2.164, 6.1, 22.872], [3.92, 3.695, 24.88], [0.388, 1.952, 21.269], [0.454, 8.596, 19.583], [0.419, 7.506, 23.356], [0.414, 7.211, 21.252], [5.551, 5.814, 20.565], [9.187, 9.785, 19.25], [0.42, 8.942, 24.882], [7.419, 6.136, 24.822], [9.137, 1.893, 19.125], [2.169, 4.844, 24.454], [7.418, 2.258, 23.356], [0.506, 4.764, 20.432], [3.749, 4.767, 20.787], [0.42, 2.257, 23.355], [5.67, 3.378, 23.06], [7.516, 0.204, 17.014], [4.109, 2.121, 17.496], [0.414, 9.933, 21.082], [5.672, 0.852, 22.874], [9.17, 4.843, 24.454], [0.418, 0.883, 24.826], [0.39, 9.209, 17.469], [4.022, 7.263, 21.103], [7.563, 1.616, 15.355], [2.053, 1.948, 19.251], [5.176, 6.924, 18.723], [0.414, 7.628, 16.267], [7.462, 4.745, 20.672], [7.057, 2.902, 17.18], [0.236, 2.542, 15.106], [2.273, 4.44, 18.17], [9.111, 7.042, 12.143], [9.519, 0.317, 17.369], [2.353, 0.687, 17.244], [1.981, 6.077, 13.517], [10.352, 6.533, 13.59], [0.024, 2.028, 13.034], [3.766, 3.134, 19.444], [5.246, 3.859, 16.877], [5.779, 9.55, 19.203], [9.066, 4.457, 18.586], [7.485, 2.055, 21.204], [4.098, 0.06, 14.205], [2.09, 9.874, 19.191], [0.416, 3.246, 18.872], [8.509, 4.797, 16.555], [2.116, 6.583, 16.47], [1.069, 4.237, 15.81], [4.076, 6.57, 14.331], [1.407, 10.216, 12.044], [7.227, 7.919, 17.577], [3.128, 0.586, 10.199]]}, "structure_after_r2SCAN": {"cell_angstrom": [10.5, 10.5, 30.0], "elements": "O Si O O O O O O O O O O O Si Si Si O O Si Si O O O O Si Si O Si Si O Si O Si O O O O Si O Si Si O O O Si O O O O O Si O O O O O O O Si O Si O Si O O Si Si Si Si O O O O Hf O O O Hf O O O Hf O O Hf O O Hf Hf O O Hf O O O O Hf O O O O Hf Hf O Hf O Hf Hf O Hf O O O Hf O O Hf O O Hf O O O Hf Hf O Hf O O O O Hf Hf O O Hf O O O O O Hf O O O In O O In O O In O O In In O In O In In O O O In O In In O O In O O O", "tags": "100110001110111100110010000011100110110001111101011010011110000111001100121121222111221122211111122121222221211212221121221121112212211221112221111111111111111111111111111111", "positions_angstrom": [[5.461, 0.218, 12.516], [8.002, 7.991, 6.004], [7.133, 3.147, 7.375], [7.813, 6.642, 9.432], [2.253, 8.924, 9.801], [8.863, 3.274, 5.467], [6.727, 7.056, 5.617], [1.797, 2.548, 8.454], [0.331, 4.568, 12.328], [2.145, 0.633, 14.79], [4.126, 4.172, 10.277], [3.029, 1.208, 6.54], [4.916, 7.55, 15.797], [5.462, 9.165, 12.04], [10.029, 3.163, 11.838], [2.235, 5.059, 16.401], [7.755, 9.486, 5.342], [6.931, 1.698, 5.118], [4.474, 4.089, 11.896], [5.963, 7.065, 16.89], [6.109, 5.636, 7.75], [7.339, 0.576, 7.478], [0.063, 3.015, 10.339], [2.779, 5.827, 8.355], [5.842, 5.8, 6.163], [6.678, 1.872, 8.245], [9.803, 2.257, 7.923], [6.895, 0.259, 5.92], [3.735, 9.645, 9.62], [3.672, 4.809, 15.614], [1.964, 5.007, 12.226], [10.271, 7.116, 8.135], [10.006, 3.238, 6.604], [9.162, 9.76, 12.391], [5.742, 3.048, 11.979], [5.298, 10.439, 5.922], [4.825, 5.417, 12.731], [7.006, 3.182, 10.935], [10.113, 4.796, 7.05], [2.876, 5.554, 6.756], [8.895, 7.682, 8.793], [7.068, 1.997, 9.813], [6.785, 4.54, 10.132], [4.89, 9.046, 10.525], [8.535, 8.501, 11.578], [8.777, 3.384, 14.804], [8.03, 8.326, 7.588], [2.342, 5.834, 10.876], [1.516, 6.285, 6.171], [6.935, 8.516, 11.892], [1.712, 10.338, 10.47], [4.183, 9.732, 8.087], [8.404, 3.216, 11.797], [0.881, 2.665, 5.955], [4.234, 6.1, 6.032], [9.058, 8.721, 10.025], [6.524, 5.596, 16.405], [4.413, 8.538, 13.177], [3.548, 5.617, 9.774], [3.01, 3.944, 6.562], [10.464, 6.344, 6.711], [6.355, 4.455, 5.348], [4.367, 0.51, 7.125], [2.93, 3.707, 12.46], [0.5, 0.546, 9.658], [6.409, 5.87, 9.307], [2.219, 2.569, 6.874], [7.271, 3.165, 5.762], [0.401, 2.058, 9.095], [4.956, 6.477, 9.813], [9.401, 7.14, 5.705], [5.075, 1.674, 8.028], [9.334, 7.292, 18.899], [9.156, 10.161, 24.106], [3.902, 9.99, 20.566], [3.931, 9.902, 17.156], [5.655, 8.698, 22.713], [9.213, 5.869, 20.28], [2.156, 0.92, 22.526], [2.156, 3.446, 22.714], [7.406, 0.954, 24.482], [7.567, 8.583, 19.144], [0.45, 8.483, 14.228], [9.472, 6.356, 15.345], [7.405, 7.579, 23.002], [3.904, 6.205, 24.474], [5.483, 1.24, 15.151], [2.129, 6.019, 20.401], [2.156, 10.163, 24.107], [3.907, 9.013, 24.534], [9.154, 0.915, 22.523], [5.698, 0.516, 20.518], [7.458, 10.022, 20.731], [9.501, 0.719, 14.936], [5.942, 1.665, 18.893], [7.272, 7.279, 20.668], [7.395, 3.207, 19.055], [3.906, 0.955, 24.477], [2.156, 8.696, 22.715], [0.487, 1.864, 16.895], [5.656, 6.172, 22.521], [3.815, 8.695, 19.009], [3.906, 2.33, 23.007], [9.156, 3.441, 22.718], [5.656, 4.914, 24.103], [7.403, 3.765, 24.532], [3.904, 7.581, 23.004], [0.167, 10.283, 13.471], [7.405, 9.013, 24.529], [5.537, 0.626, 17.174], [3.948, 1.99, 20.872], [0.407, 3.762, 24.532], [5.566, 4.302, 18.757], [5.657, 10.164, 24.106], [9.157, 8.692, 22.714], [0.403, 6.203, 24.482], [9.171, 0.758, 20.49], [2.115, 7.404, 18.949], [9.159, 6.164, 22.522], [2.112, 0.726, 20.497], [2.15, 6.169, 22.524], [3.906, 3.764, 24.532], [0.36, 2.039, 20.892], [0.446, 8.668, 19.281], [0.405, 7.576, 23.008], [0.403, 7.281, 20.907], [5.543, 5.864, 20.261], [9.157, 9.83, 18.935], [0.406, 9.012, 24.534], [7.405, 6.206, 24.474], [9.072, 1.927, 18.788], [2.155, 4.913, 24.106], [7.404, 2.328, 23.008], [0.476, 4.824, 20.155], [3.747, 4.832, 20.487], [0.406, 2.327, 23.006], [5.656, 3.447, 22.712], [7.44, 0.262, 16.665], [4.073, 2.206, 17.186], [0.389, 10.015, 20.757], [5.658, 0.921, 22.525], [9.156, 4.912, 24.106], [0.404, 0.952, 24.478], [0.402, 9.352, 17.186], [4.007, 7.335, 20.769], [7.537, 1.704, 15.026], [2.061, 1.987, 18.931], [5.219, 6.98, 18.446], [0.345, 7.66, 16.137], [7.437, 4.805, 20.372], [7.078, 2.994, 16.87], [0.261, 2.601, 14.899], [2.249, 4.55, 17.984], [9.09, 7.066, 12.039], [9.442, 0.392, 17.084], [2.288, 0.731, 16.981], [1.974, 6.115, 13.418], [10.353, 6.568, 13.456], [0.08, 2.039, 12.867], [3.757, 3.207, 19.122], [5.234, 3.898, 16.538], [5.762, 9.608, 18.869], [9.046, 4.514, 18.34], [7.455, 2.113, 20.867], [3.993, 0.23, 13.917], [2.096, 9.913, 18.9], [0.389, 3.269, 18.645], [8.483, 4.816, 16.286], [2.091, 6.661, 16.245], [1.002, 4.322, 15.66], [3.988, 6.671, 14.173], [1.521, 10.223, 12.045], [7.24, 7.972, 17.246], [3.161, 0.59, 10.183]]}, "run_times": ["melt and quench of 2 cells with the learned potential PET-MAD, 64 runs (174 atoms): 3,226 to 5,689 s each on 4 vCPUs (AMD EPYC, Intel Xeon).", "r²SCAN relaxation, 127 runs (174 atoms): 132 to 1,174 s each on 16 vCPUs (AMD EPYC, Intel Xeon).", "HSE06 single point, 4 runs (174 atoms): 539 to 1,012 s each on 16 vCPUs (AMD EPYC, Intel Xeon)."]}